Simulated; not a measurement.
{"formula": "Y3Ni4Ga4", "space_group": "Immm", "property": "electric field gradients and quadrupole couplings", "method": {"name": "r²SCAN", "program": "our DFT code", "known_error": "In our tests on 74 crystals, none a known magnet or with a U, 83 quadrupole couplings lay typically 10% from the measured ones, but small ones can be far off, and in four salts with nearly degenerate d orbitals Fe's Mössbauer splittings were mostly 1.6 to 3 times too large."}, "notes": ["The gradients are for atoms at rest. Vzz is the tensor's principal value of largest size. A coupling is the size of eQVzz/h, for the isotope's tabulated quadrupole moment Q (Stone, IAEA, INDC(NDS)-0833, 2021). A site's number counts its element's sites in the structure's order.", "The gradients are those of the magnetic state, whose order, uneven filling of the orbitals or slight distortion can give a site a gradient or an asymmetry that the structure's symmetry forbids. Where it makes a site's atoms differ, the largest is given. An NQR line leaves out the hyperfine field of that order, which would split it."], "caution": "Some of these results are doubtful; see the notes after them.", "values": {"sites": {"Y1": {"Vzz_1e21_V_per_m2": -2.2, "asymmetry": 0.7}, "Y2": {"Vzz_1e21_V_per_m2": -3.08, "asymmetry": 0.1}, "Ni1": {"Vzz_1e21_V_per_m2": 1.06, "asymmetry": 0.39, "isotope": "61Ni", "quadrupole_coupling_size_MHz": 4.16, "highest_NQR_line_MHz": 2.13}, "Ni2": {"Vzz_1e21_V_per_m2": 5.18, "asymmetry": 0.05, "isotope": "61Ni", "quadrupole_coupling_size_MHz": 20.3, "highest_NQR_line_MHz": 10.2}, "Ga1": {"Vzz_1e21_V_per_m2": 8.74, "asymmetry": 0.64, "Vzz_axis": "along a", "isotope": "69Ga", "quadrupole_coupling_size_MHz": 36.1, "highest_NQR_line_MHz": 19.3}, "Ga2": {"Vzz_1e21_V_per_m2": 2.83, "asymmetry": 0.65, "Vzz_axis": "along a", "isotope": "69Ga", "quadrupole_coupling_size_MHz": 11.7, "highest_NQR_line_MHz": 6.25}}}, "structure": {"cell": {"a": 3.793, "b": 4.139, "c": 24.543}, "sites": [["Y", "2a", 0, 0, 0], ["Y", "4j", 0.5, 0, 0.3518], ["Ni", "4i", 0, 0, 0.2526], ["Ni", "4j", 0.5, 0, 0.0986], ["Ga", "4i", 0, 0, 0.4481], ["Ga", "4j", 0.5, 0, 0.1962]], "relaxed_in": "r²SCAN", "starting_structure": "a calculated one from the Alexandria database"}, "ground_state": {"method": "r²SCAN", "program": "our DFT code", "energy_above_hull_meV_per_atom": 44, "magnetic_order": "ferromagnetic", "kind_of_order_is_decided_in_this_method": false}, "notes_on_the_results": {"notes": ["By Löwdin's projections, Ga1's p orbital along the axis of Vzz holds 0.80 electrons, and the two across it 0.89 each on average; Ga2's p orbital along the axis of Vzz holds 0.85 electrons, and the two across it 0.92 each on average. These counts move charge from anions to cations, so they compare only between sites with like neighbours, and to about 0.03 electron. In our tests an imbalance of under 0.2 electron followed the gradient poorly.", "The gradient at Ni1 and Ni2 is less sure than the known error says. In our repeats of gradients over 0.3 × 10²¹ V/m² that passed our other checks, our DFT code's and VASP's sizes differed by over a quarter at 17 of 48 sites of Ni and 12 of 44 of Ir, against 4% of all others.", "At Y1, Y2, Ni1 and Ni2, a coarser mesh of k-points may change the gradient by up to a quarter, or by 0.04 × 10²¹ V/m² where it is small.", "The remaining notes are on the crystal's structure and ground state.", "The magnetic order is undecided, since the lowest states are too close to rank with confidence. DFT often gives a metal weak moments that the real one lacks, so this one's may not be real."]}, "run_times": {"this_property": ["Our DFT code, r²SCAN single point with electric field gradients, 2 runs (11 atoms, spin-polarised): 57 s (480 k-points) and 68 s (960 k-points) on 16 vCPUs (AMD EPYC).", "Our DFT code, r²SCAN single point (11 atoms, 484 k-points, spin-polarised): 59 s on 16 vCPUs (AMD EPYC).", "Together these used 49 vCPU-minutes."]}}